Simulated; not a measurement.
{"formula": "FeSi2", "space_group": "Cmce", "property": "surface energy and band edges", "of": {"face": "(1 1 0)", "termination": "Si, with Si at 0.10 Å and Si at 0.38 Å beneath it as cut"}, "method": {"name": "r²SCAN on a slab, with HSE06 for the band edges that are marked so", "program": "dft", "known_error": "In our tests on ten faces, ionisation energies were on average 0.4 eV off in HSE06 and 0.8 in r²SCAN, and up to 1.1 and 1.7 too low (MgO), and seven faces' affinities 0.3 and 0.4 eV off on average, and up to 0.9 and 1.2; the surface energy is untested."}, "notes": ["The slab has no spin, so any moment that Fe would take up at the face is left out.", "The band edges given are the crystal's own.", "Broken Si–Si bonds may be left dangling, and a face that rebonds can have a far lower energy and other band edges.", "The surface stress is rough: in our test on one face of a metal, it went from 0.8 to 1.9 N/m with the mesh and the thickness.", "The cut breaks 20.7 Si–Si (2.47 to 2.56 Å), 16.5 Fe–Si (2.31 to 2.39 Å) and 4.1 Fe–Fe (2.98 Å) bonds per nm², for the two new faces together.", "The slab is bare and stoichiometric. A learned potential (PET-OMat) chose its cut and starting positions, from which r²SCAN relaxed it, with its middle held. A reconstruction may have been missed.", "The remaining notes are on the crystal's structure and ground state.", "In an intermetallic compound, boride, carbide or silicide of a transition metal, the gap in r²SCAN can be too wide as well as too narrow."], "caution": "Some of these results are doubtful; see the notes after them.", "structure": {"cell": {"a": 9.814, "b": 7.704, "c": 7.755}, "sites": [["Fe", "8d", 0.2168, 0, 0], ["Fe", "8f", 0, 0.1932, 0.1878], ["Si", "16g", 0.1267, 0.0444, 0.727], ["Si", "16g", 0.1282, 0.2265, 0.4506]], "relaxed_in": "r²SCAN", "starting_structure": "a measured one from the Crystallography Open Database", "slab": {"atoms": 72, "thickness_A": 18.2, "surface_cell": {"a": 6.24, "b": 7.75, "gamma": 90.0}}}, "values": {"surface_energy_J_per_m2": 1.91, "ionisation_energy_eV": 5.02, "electron_affinity_eV": 4.07, "ionisation_energy_hse06_eV": 5.1, "electron_affinity_hse06_eV": 3.5, "work_function_eV": 5.0, "gap_at_face_eV": 0.0, "tensile_surface_stress_averaged_over_directions_N_per_m": 1.1, "outer_atoms_move_out_from_slab_middle_A": {"Si": -0.17}}, "measured": ["Measured on FeSi2 (β, Cmce): ionisation energy 4.71 eV (n-type epitaxial film, photoelectron threshold).", "Measured on FeSi2 (β, Cmce): ionisation energy 4.71 eV (n-type film, epitaxial on Si(111), photoelectron threshold).", "Measured on FeSi2 (Cmce): work function 4.7 eV (film, ultraviolet photoelectron spectroscopy)."], "ground_state": {"method": "r²SCAN", "program": "dft", "energy_above_hull_meV_per_atom": 0, "magnetic_order": "none"}, "notes_on_the_results": {"notes": ["The face has states of its own at the Fermi level. Moments or a larger reconstruction could open a gap and lower the energy.", "The band edges in HSE06 rest on its gap for the crystal, of 1.60 eV. If this gap lies between the filled and the empty d levels of Fe, HSE06 may overstate it, since in pyrite it sets such levels over 1 eV farther apart than GW does (Zhang and Jiang, 2021, Front. Chem. 9, 747972).", "HSE06 was run on a mesh that is coarse for a slab with no gap, so its band edges are less sure."]}, "run_times": {"this_property": ["The learned potential PET-OMat, first guess at the structure, which DFT may not use (24 atoms): 13 s on 4 vCPUs (AMD EPYC).", "The learned potential PET-OMat, screening and relaxations of candidate slabs, 5 runs: from 49 s (at most 128 atoms, 1 face) to 5.4 min (at most 128 atoms, 12 faces) on 16 vCPUs, summing to 12 min.", "r²SCAN relaxation in a fixed cell, 8 runs (cell with vacuum): from 80 s (48 atoms, 12 k-points, 5 steps) to 9.9 min (72 atoms, 36 k-points, 3 steps) on 16 vCPUs, summing to 29 min.", "r²SCAN single point, 13 runs: from 16 s (48 atoms, 12 k-points, cell with vacuum) to 9.3 min (72 atoms, 81 k-points, cell with vacuum) on 16 vCPUs (AMD EPYC), summing to 34 min.", "r²SCAN single point, 2 runs (24 atoms): 12 s (5×5×5 k-mesh) and 45 s (112 k-points) on 4 vCPUs (AMD EPYC).", "HSE06 single point with band energies (24 atoms, 64 k-points, bands at 4 k-points): 4.6 min on 16 vCPUs (AMD EPYC).", "r²SCAN single point with band energies (24 atoms, 64 k-points, bands at 1 k-point): 12 s on 4 vCPUs (AMD EPYC).", "r²SCAN single point with band energies (120 atoms, 16 k-points, bands at 16 k-points, cell with vacuum): 4.7 min on 16 vCPUs (AMD EPYC).", "HSE06 single point, 3 runs (cell with vacuum): from 23 min (48 atoms, 12 k-points) to 80 min (72 atoms, 9 k-points) on 16 vCPUs (AMD EPYC), summing to 2.2 h.", "Together these used 59 vCPU-hours.", "These runs were for 3 cuts of its faces together."]}}